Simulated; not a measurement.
{"formula": "Ti4Pd2Pt3", "space_group": "C2/m", "property": "plasma frequency and Fermi velocity", "method": {"name": "r²SCAN", "program": "The DFT code and BoltzTraP2 26.3.1", "known_error": "In our tests on 28 metals, its plasma frequencies missed the measured ones by 13% in the median and were mostly too high, most of all in the magnets Fe and FeSn, at 1.7 and 2.6 times the measured."}, "notes": ["BoltzTraP2 interpolated the bands from 4521 irreducible k-points. The sums over the Fermi surface are at 300 K, without spin–orbit coupling. The plasma frequency is Drude's, unscreened. All electrons are taken to have one mean free path λ, which isn't calculated. Correlations that make electrons heavier are left out.", "These are the figures of the magnetic order that is given, and can change much with that order.", "The remaining notes are on the crystal's structure and ground state.", "r²SCAN can give a metal moments that are too large, or that the real one lacks, and can choose the wrong order."], "caution": "The crystal's structure or ground state is in some doubt; see the notes after the results.", "structure": {"cell": {"a": 8.666, "b": 4.015, "c": 8.234, "beta": 104.07}, "sites": [["Ti", "4i", 0.0236, 0, 0.346], ["Ti", "4i", 0.335, 0, 0.111], ["Pd", "4i", 0.3323, 0, 0.7832], ["Pt", "2a", 0, 0, 0], ["Pt", "4i", 0.3373, 0, 0.4296]], "relaxed_in": "r²SCAN", "starting_structure": "a calculated one from the Alexandria database"}, "values": {"plasma_frequency_eV": 2.29, "rms_fermi_velocity_1e5_m_per_s": 2.36, "resistivity_times_mean_free_path_1e-16_ohm_m2": 24.9, "lowest_plasma_frequency_eV": 1.91, "highest_plasma_frequency_eV": 2.58, "resistivity_times_mean_free_path_along_best_axis_1e-16_ohm_m2": 19.4, "resistivity_times_mean_free_path_along_worst_axis_1e-16_ohm_m2": 35.8}, "ground_state": {"method": "r²SCAN", "program": "dft", "energy_above_hull_meV_per_atom": 54, "magnetic_order": "antiferromagnetic", "kind_of_order_is_decided_in_this_method": false}, "notes_on_the_results": {"notes": ["The plasma frequency is 2.58 eV along b, 2.34 at 14° from [10−1] and 1.91 at 17° from [101], with a root mean square of 2.29. On their own k-mesh, these sums have 0.56 states per eV and atom at the Fermi level.", "The resistivity times λ is 19.4 × 10⁻¹⁶ Ω m² along b, 24.4 at 15° from a and 35.8 at 15° from the normal to the ab plane, with a harmonic mean of 24.9.", "The remaining notes are on the crystal's structure and ground state.", "The magnetic order is undecided, since the lowest states are too close to rank with confidence."]}, "run_times": {"this_property": ["r²SCAN single point with band energies, 24 runs (18 atoms, 392 k-points, spin-polarised): from 79 s (bands at 86 k-points) to 2.6 min (bands at 320 k-points) on 16 vCPUs (AMD EPYC), summing to 49 min.", "BoltzTraP2, band interpolation and Boltzmann transport, 4 runs (18 atoms, 20 bands): from 5 s (86 irreducible k-points) to 14 s (1,513 irreducible k-points) on 4 vCPUs (AMD EPYC), summing to 30 s.", "BoltzTraP2, band interpolation and Boltzmann transport (18 atoms, 20 bands, 4,521 irreducible k-points): 71 s on 32 vCPUs (AMD EPYC).", "Together these used 14 vCPU-hours."]}}